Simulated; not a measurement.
{"series": "Core levels after adsorption of O on hydroxylated HfO₂", "what_changes": "its form and face", "about": "These values are gathered from the members' own records, and the series may have further members that aren't given here. A pair of members is compared in the methods that have both. The methods disagree on it if two put it in opposite orders, each by more than any stated margin, and it's otherwise too close to tell if one is within that margin. Signs are counted likewise. A percentage is null where the mean size is within the margin. Agreement between methods doesn't show that they're right.", "quantities": [{"quantity": "O 1s binding energy from the clean face's vacuum level, in eV", "methods_and_checks": ["Plane-wave PAW DFT in VASP 6.6.1, as the difference of total energies with and without a core hole, corrected on a surface for the hole's periodic images. Each functional takes the same structure, which r²SCAN+rVV10 in our DFT code relaxed, mostly from a learned potential's proposal. Each element's binding energies are tied to one measured line, so the functionals' agreement on their size shows little, and it's their changes between members that test them. The runs have a frozen core, and on our test molecules r²SCAN's 2p shifts of Al, Si, P and S were on average 6 to 7% larger than all-electron PySCF's, by up to 0.6 eV, and some metals' were off by as large a share or more. A small shift whose initial- and final-state parts nearly cancel can be off by a larger one. A member with unlike atoms of an element gives the sort that its note names. Unless the quantity names an element, that atom can be of another element from one member to the next, as the one that binds comes first. Outside metals each face has its own zero, its vacuum level, so a change of binding energy between faces includes that of their potentials, and spectra wouldn't show it as it stands. Members can differ in their site and coverage, and their own records have the known errors."], "members": [{"member": "hydroxylated monoclinic HfO₂(-111), with 2.3 terminal OH and 2.3 bridging OH per nm²", "note": "1s of O, bonded to O and 2 Hf of the surface; its own record has a doubt; its sort is unchecked against measurements. Its energy was slow to settle, probably as electrons drifted into a level that the hole pulls down, so every functional's value may include some or all of that transfer.", "r²SCAN": 537.43, "HSE06": 537.58, "PBEsol": 537.49}, {"member": "hydroxylated monoclinic HfO₂(001), with 7.6 bridging OH per nm²", "note": "1s of O, bonded to O and Hf of the surface; its own record has a doubt; its sort is unchecked against measurements. Its energy was slow to settle, probably as electrons drifted into a level that the hole pulls down, so every functional's value may include some or all of that transfer.", "r²SCAN": 536.73, "HSE06": 536.84, "PBEsol": 536.81}, {"member": "amorphous HfO₂ with 6.7 OH per nm²", "note": "1s of O, bonded to O and 2 Hf of the surface; its own record has a doubt; its sort is unchecked against measurements. Its energy was slow to settle, probably as electrons drifted into a level that the hole pulls down, so every functional's value may include some or all of that transfer.", "r²SCAN": 536.44, "HSE06": 536.53, "PBEsol": 536.54}], "agreement": {"margin": 0.1, "all methods": {"on_each_member's_sign": {"agree": 3, "disagree": 0}, "on_each_pair's_order": {"agree": 3, "disagree": 0}}, "HSE06 against r²SCAN": {"on_each_member's_sign": {"agree": 3, "disagree": 0}, "on_each_pair's_order": {"agree": 3, "disagree": 0}, "mean_difference": 0.117, "mean_absolute_difference_as_percent_of_the_mean_size": 0.0, "mean_absolute_difference_in_changes_between_members_as_percent_of_their_mean_size": 6.1}, "PBEsol against r²SCAN": {"on_each_member's_sign": {"agree": 3, "disagree": 0}, "on_each_pair's_order": {"agree": 3, "disagree": 0}, "mean_difference": 0.08, "mean_absolute_difference_as_percent_of_the_mean_size": 0.0, "mean_absolute_difference_in_changes_between_members_as_percent_of_their_mean_size": 4.0}}}, {"quantity": "shift from the substrate's own line, of a surface atom that the species has changed, in eV", "methods_and_checks": ["Plane-wave PAW DFT in VASP 6.6.1, as the difference of total energies with and without a core hole, corrected on a surface for the hole's periodic images. Each functional takes the same structure, which r²SCAN+rVV10 in our DFT code relaxed, mostly from a learned potential's proposal. Each element's binding energies are tied to one measured line, so the functionals' agreement on their size shows little, and it's their changes between members that test them. The runs have a frozen core, and on our test molecules r²SCAN's 2p shifts of Al, Si, P and S were on average 6 to 7% larger than all-electron PySCF's, by up to 0.6 eV, and some metals' were off by as large a share or more. A small shift whose initial- and final-state parts nearly cancel can be off by a larger one. A member with unlike atoms of an element gives the sort that its note names. Unless the quantity names an element, that atom can be of another element from one member to the next, as the one that binds comes first. Outside metals each face has its own zero, its vacuum level, so a change of binding energy between faces includes that of their potentials, and spectra wouldn't show it as it stands. Members can differ in their site and coverage, and their own records have the known errors."], "members": [{"member": "hydroxylated monoclinic HfO₂(-111), with 2.3 terminal OH and 2.3 bridging OH per nm²", "note": "4f7/2 of surface Hf bonded to 6 O, and to O of the species; its sort is unchecked against measurements", "r²SCAN": 0.06, "HSE06": 0.08, "PBEsol": 0.05}, {"member": "hydroxylated monoclinic HfO₂(001), with 7.6 bridging OH per nm²", "note": "4f7/2 of surface Hf bonded to 6 O, and to O of the species; its sort is unchecked against measurements", "r²SCAN": 0.12, "HSE06": 0.14, "PBEsol": 0.12}, {"member": "amorphous HfO₂ with 6.7 OH per nm²", "note": "4f7/2 of surface Hf bonded to 6 O, and to O of the species; its sort is unchecked against measurements", "r²SCAN": 0.23, "HSE06": 0.27, "PBEsol": 0.2}], "agreement": {"margin": 0.1, "all methods": {"on_each_member's_sign": {"agree": 2, "disagree": 0, "too_close_to_tell": 1}, "on_each_pair's_order": {"agree": 1, "disagree": 0, "too_close_to_tell": 2}}, "HSE06 against r²SCAN": {"on_each_member's_sign": {"agree": 2, "disagree": 0, "too_close_to_tell": 1}, "on_each_pair's_order": {"agree": 2, "disagree": 0, "too_close_to_tell": 1}, "mean_difference": 0.0267, "mean_absolute_difference_as_percent_of_the_mean_size": 19.5, "mean_absolute_difference_in_changes_between_members_as_percent_of_their_mean_size": 11.8}, "PBEsol against r²SCAN": {"on_each_member's_sign": {"agree": 2, "disagree": 0, "too_close_to_tell": 1}, "on_each_pair's_order": {"agree": 1, "disagree": 0, "too_close_to_tell": 2}, "mean_difference": -0.0133, "mean_absolute_difference_as_percent_of_the_mean_size": 9.8, "mean_absolute_difference_in_changes_between_members_as_percent_of_their_mean_size": 17.6}}}]}